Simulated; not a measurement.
{"formula": "La6CuSb2", "space_group": "P-62m", "property": "magnetic moments under pressure", "method": {"name": "r²SCAN+rVV10, from cells of slightly less and more volume with the shape and atoms relaxed, at 0 K", "program": "dft", "known_error": "In our tests of r²SCAN on three strongly magnetic metals, the net moment's fall with pressure was within 12% of the measured one in two of them, but three times too small in YFe₂, and in 29 crystals whose d ln m/d ln V was 1 or more, another meta-GGA found no magnetic order in half, and typically differed by a factor of two in the rest."}, "notes": ["The values leave out spin–orbit coupling.", "The remaining notes are on the crystal's structure and ground state.", "r²SCAN+rVV10 can give a metal moments that are too large, or that the real one lacks, and can choose the wrong order."], "caution": "The crystal's structure or ground state is in some doubt; see the notes after the results.", "structure": {"cell": {"a": 8.646, "c": 4.381}, "sites": [["La", "3f", 0.422, 0, 0], ["La", "3g", 0.7658, 0, 0.5], ["Cu", "1a", 0, 0, 0], ["Sb", "2d", "1/3", "2/3", 0.5]], "relaxed_in": "r²SCAN+rVV10", "starting_structure": "a calculated one from the Alexandria database"}, "values": {"log_moment_slope_with_log_volume": 2.3, "hydrostatic_bulk_modulus_GPa": 45.4}, "ground_state": {"method": "r²SCAN+rVV10", "program": "dft", "energy_above_hull_meV_per_atom": 37, "magnetic_order": "ferromagnetic", "kind_of_order_is_decided_in_this_method": false}, "notes_on_the_results": {"notes": ["With 2% less and more volume (steps of 0.02 in ln V), and the shape and atoms relaxed, in the same magnetic order, the pressure changes by +0.93 and −0.89 GPa, which is a bulk modulus of 45.4 GPa. Each 1% of volume changes a by 0.39% and c by 0.22%.", "The integral of the spin density's size, which is 0.48 μB per atom, changes by −5.23% when squeezed and by +3.96% when stretched, so d ln m/d ln V is 2.30. The net moment changes by −0.090 and +0.064 μB per formula unit.", "The remaining notes are on the crystal's structure and ground state.", "The magnetic order is undecided, since the lowest states are too close to rank with confidence.", "In its magnetic order, a distortion strains the crystal by up to 0.7% and shifts atoms by up to 0.04 Å, which is averaged out in the structure that is given."]}, "run_times": {"this_property": ["r²SCAN+rVV10 relaxation in a fixed cell, 8 runs (9 atoms, 360 k-points, spin-polarised): from 76 s (1 step) to 2.5 min (4 steps) on 16 vCPUs (AMD EPYC), summing to 15 min."]}}